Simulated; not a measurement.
{"formula": "UAsSe", "space_group": "P4/nmm", "property": "phonon-limited electrical resistivity", "method": {"name": "An attempt at harmonic phonons and their coupling to each spin's electrons by linear response in PBEsol, without spin–orbit coupling, and then at the Boltzmann equation with the spins held as they came out, whose result our own script scales to the converged plasma energies", "program": "dft"}, "notes": ["Magnons and disorder of the spins are left out. They add to the resistivity and mix the two spins' currents, the more so the nearer the ordering temperature is, which isn't calculated here. PBEsol treats the f electrons of U as ordinary band electrons, which is wrong where they are nearly localised. Spin–orbit coupling, which mixes the spins, is left out too, and may matter with U.", "These numbers are for spins that are held in order, which can itself make directions differ. If the real crystal orders only below 300 K, or not at all, then at 300 K its current isn't polarised, and any disordered moments may scatter more than the phonons do.", "It's in PBEsol since we don't run r²SCAN's linear response on magnets.", "The remaining notes are on the crystal's structure and ground state.", "A partly filled 5f shell has several states in r²SCAN, and a calculation can end in one that is up to 0.1 eV per atom above the lowest, with another gap and another ranking of the magnetic orders. In our tests, r²SCAN's volumes for metals with moments on uranium ran from 4% too small to 7% too large.", "DFT can miss strong correlation in the 5f bands of uranium, so the real states at the Fermi level may be quite different.", "r²SCAN can give a metal moments that are too large, or that the real one lacks, and can choose the wrong order."], "caution": "Some of these results are doubtful; see the notes after them.", "values": {"resistivity_300K_microohm_cm": null}, "structure": {"origin_choice": 2, "cell": {"a": 4.001, "c": 8.677}, "sites": [["U", "2c", 0.25, 0.25, 0.269], ["As", "2a", 0.75, 0.25, 0], ["Se", "2c", 0.25, 0.25, 0.6289]], "relaxed_in": "r²SCAN", "starting_structure": "a measured one from the Crystallography Open Database"}, "measured": ["The measured Curie temperature is about 110 K (quoted by Cichorek et al., arXiv:1608.04263, 2016)."], "ground_state": {"method": "r²SCAN", "program": "dft", "energy_above_hull_meV_per_atom": 0, "magnetic_order": "ferromagnetic", "kind_of_order_is_decided_in_this_method": false}, "notes_on_the_results": {"notes": ["No value is given. Its Fermi surface has features that are too fine for the mesh. There were 3 runs, in which the phonons' mesh, the k-points and the Fermi surface's mesh stood for supercells of the following widths. At 11, 33 and 89 Å, the Fermi surface wasn't well resolved. At 11, 33 and 133 Å, the same happened. At 11, 33 and 177 Å, the same happened. No larger mesh was tried, by our limits on a calculation's memory and time.", "The run's numbers follow all the same. They may be far off.", "The DFT code relaxed the crystal again in PBEsol, starting from the ground state's magnetic order, where its volume is 9.8% smaller and its cell's proportions change by 4%. The moments within its atoms' spheres are 18% below the ground state's, and its net moment is 2.27 μB per formula unit, against the ground state's 2.66. Linear response gave its harmonic phonons and their coupling to each spin's electrons, on a mesh that stands for a supercell 11 Å wide.", "With the spins held as they came out, the Boltzmann equation gives a perfect crystal 30.0 μΩ cm from phonons at 300 K, as the inverse of its mean conductivity. It is 20.8 in the plane of a and b, and 268 along c. The mean free path, weighted by the current, is 10.9 nm.", "Carriers, in PBEsol: those of the majority spin have a plasma energy of 1.08 eV and 2.89 states per eV per atom, with λ = 0.36 and λ_tr = 0.38. Those of the minority have a plasma energy of 3.15 eV and 0.14 states per eV per atom, with λ = 0.20 and λ_tr = 0.32. λ_tr counts each collision by how much it turns the current.", "By Ziman's formula, each spin's conductivity goes as its plasma energy squared over λ_tr. If only phonons scatter, and no collision flips a spin, the current's spin polarisation is then −82% in the mean over directions, and runs from −85% to −25% with the direction.", "By Drude's formula, the resistivity is scaled from the plasma energies on the Fermi surface's mesh to the converged ones. On half as many points along each axis of that mesh, it differs by under 1%. For a spin that carries much of the current, the density of states on the mesh for the Fermi surface is 6% below the converged one, so λ is probably about as much too low. These numbers are from the run at 11, 33 and 177 Å. At q = (0, 0, 0.5), q = (0.5, 0, 0.5) and q = (0.5, 0.5, 0.5) in the reciprocal axes of the cell that is given, where a distortion would double the primitive cell, the phonons are merely interpolated, so an instability there could be missed.", "The remaining notes are on the crystal's structure and ground state.", "The ground state's moments on uranium are the spins alone, without the orbital moments that spin–orbit coupling brings. The real moments on uranium, and their order, may be quite different, and in many such metals they vanish.", "The magnetic order is undecided, since the lowest states are too close to rank with confidence."], "on_the_method": {"known_error": "It leaves out magnons and disorder of the spins, and in our tests it gave 0.24 to 0.79 times the measured resistivities of seven magnets that are ordered at 300 K, and Fe's current a polarisation of 21%, against 77% measured in a film (arXiv:2412.20531), but no crystal in those tests has f electrons among its bands. Those runs had passed the checks that this one failed."}}, "run_times": {"this_property": ["PBEsol single point, 2 runs (6 atoms, spin-polarised): 9 s (64 k-points) and 14 s (648 k-points) on 4 vCPUs (AMD EPYC).", "PBEsol relaxation (6 atoms, 294 k-points, spin-polarised, 9 steps): 2.0 min on 4 vCPUs (AMD EPYC).", "PBEsol relaxation (6 atoms, 648 k-points, spin-polarised, 5 steps): 46 s on 16 vCPUs (AMD EPYC).", "PBEsol DFPT electron–phonon coupling with its ground state and Boltzmann resistivity, 3 runs (6 atoms, 216 k-points, 8-point q-mesh, spin-polarised): from 9.2 min (4,096-point fine k- and q-mesh) to 73 min (32,768-point fine k- and q-mesh) on 60 vCPUs (Intel Xeon), summing to 1.9 h.", "Together these used 113 vCPU-hours."]}}